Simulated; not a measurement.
{"formula": "CeBiFe2O6", "space_group": "Pc", "property": "relaxed structure and formation energy", "method": {"name": "r²SCAN+U (U = 1 eV on Ce and 2.5 eV on Fe)", "program": "dft", "known_error": "On oxides and halides of Ce and uranium in our tests, it missed measured formation enthalpies by 0.04 eV per atom on average."}, "notes": ["A learned potential took the relaxation's first steps, and DFT finished it. No distortion of lower symmetry was looked for, except any that an order of spins or orbitals brings, so the crystal may be unstable against one.", "The values with spin–orbit coupling rest on a further run, with no atom moved and the spins started along c. All the others leave it out. Without spin–orbit coupling, the formation energy of a compound of Pb or Bi is probably too low.", "The hull is built from a list of measured and predicted phases of these elements, in the same method. Most of those were relaxed by a learned potential and then loosely by DFT, which in a few left the potential's cell as it was.", "The energies of the metals with a U, and of O₂, F₂ and Cl₂, each have a shift that is fitted to measured formation enthalpies.", "A label such as Fe1 counts that element's sites, in the structure's order.", "Our list of phases has no other structure of this formula, so none was compared.", "The electrons with a U may settle in several states, and this is the lowest that a search found in this cell. The moment on Ce is the spin alone, without the orbital moment, which opposes the spin and is usually larger.", "The formation energy isn't corrected for spin–orbit coupling.", "In our tests on oxides, the gap in r²SCAN with a U missed measured ones by 0.5 eV on average, and was about as often too wide as too narrow.", "With spin–orbit coupling a gap in r²SCAN+U is usually too narrow, so it needn't be nearer the real one than the gap without.", "r²SCAN+U can choose the wrong magnetic order, or give one to a crystal that really has none."], "caution": "Some of these results are doubtful; see the notes after them.", "structure": {"cell": {"a": 5.468, "b": 5.642, "c": 9.557, "beta": 124.72}, "sites": [["Ce", "2a", 0, 0.2061, 0], ["Bi", "2a", 0.4951, 0.303, 0.485], ["Fe", "2a", 0.2615, 0.2472, 0.7515], ["Fe", "2a", 0.7628, 0.2485, 0.2515], ["O", "2a", 0.051, 0.4405, 0.2266], ["O", "2a", 0.1063, 0.2252, 0.5044], ["O", "2a", 0.4389, 0.2764, 0.0048], ["O", "2a", 0.5153, 0.0442, 0.2994], ["O", "2a", 0.6088, 0.4596, 0.8011], ["O", "2a", 0.9295, 0.0461, 0.7114]], "relaxed_in": "r²SCAN+U (U = 1 eV on Ce and 2.5 eV on Fe)", "before_relaxation": {"source": "a calculated one from the Alexandria database", "space_group": "P2_1/c", "cell": {"a": 5.695, "b": 5.654, "c": 10.27, "beta": 123.02}, "sites": [["Ce", "2a", 0, 0, 0], ["Bi", "2d", 0.5, 0, 0.5], ["Fe", "4e", 0.2765, 0.0078, 0.75], ["O", "4e", 0.0559, 0.161, 0.4155], ["O", "4e", 0.2558, 0.6448, 0.415], ["O", "4e", 0.3976, 0.1529, 0.2477]]}}, "values": {"formation_energy_eV_per_atom": -2.17, "energy_above_hull_meV_per_atom": 40, "band_gap_eV": 0.69, "gap_is_direct": false, "least_direct_gap_eV": 0.7, "density_g_per_cm3": 7.63, "volume_Å3_per_atom": 12.12, "magnetic_order": "ferrimagnetic", "kind_of_order_is_decided_in_this_method": true, "net_moment_μB_per_formula_unit": 1.0, "band_gap_with_spin_orbit_eV": 0.52, "dimensions_of_bonding": 3, "is_polar": true, "nearest_neighbours_Å": {"Fe–O": 1.98, "Bi–O": 2.28, "Ce–O": 2.37}, "neighbours": {"Ce": "8 O at 2.37 to 2.79 Å [1 more O at 3.12 Å]", "Bi": "8 O at 2.28 to 2.94 Å [3 more O at 3.27 to 3.33 Å]", "Fe1 and Fe2": "6 O at 1.98 to 2.06 Å [FeO₆ octahedron, angles 85 to 95°]", "O1": "2 Fe at 2.04 Å (150° apart), 2 Bi at 2.40 and 2.94 Å and 1 Ce at 2.41 Å", "O2 and O3": "2 Fe at 1.99 to 2.05 Å (151 to 154° apart), 1 Bi at 2.28 to 2.41 Å and 1 Ce at 2.41 to 2.50 Å", "O4 and O6": "2 Fe at 1.98 to 2.03 Å (151 to 153° apart), 1 Bi at 2.35 to 2.56 Å and 2 Ce at 2.63 to 2.79 Å", "O5": "2 Fe at 2.02 and 2.06 Å (151° apart), 1 Ce at 2.37 Å and 2 Bi at 2.55 and 2.86 Å"}, "shortest_distances_of_other_pairs_Å": {"Bi–Fe": 3.13, "Ce–Fe": 3.22, "Ce–Bi": 3.85, "Fe–Fe": 3.91}, "lowest_mixture_of_other_formulas": [{"formula": "Fe2O3", "space_group": "R-3c", "share_of_atoms": 0.5, "formation_energy_eV_per_atom": -1.703, "structure_is_from": "the Materials Project"}, {"formula": "CeO2", "space_group": "Fm-3m", "share_of_atoms": 0.3, "formation_energy_eV_per_atom": -3.768, "structure_is_from": "the Materials Project"}, {"formula": "Bi2O3", "space_group": "P2_1/c", "share_of_atoms": 0.167, "formation_energy_eV_per_atom": -1.373, "structure_is_from": "the Materials Project"}, {"formula": "Bi", "share_of_atoms": 0.033}], "energy_above_that_mixture_meV_per_atom": 40}, "notes_on_the_results": {"notes": ["The crystal's relaxation moved far from the starting structure.", "The crystal's relaxation began in space group P2_1/c with 20 atoms in the primitive cell, and didn't keep that symmetry.", "Through its 8 O, Ce shares faces with 2 Fe, edges with 4 Bi and 4 Fe, and corners with 4 Ce, 2 Bi and 2 Fe. Through its 8 O, Bi shares faces with 2 Fe, edges with 4 Ce and 4 Fe, and corners with 2 Ce, 4 Bi and 2 Fe. Through its 6 O, each Fe shares faces with 1 Ce and 1 Bi, edges with 2 Ce and 2 Bi, and corners with 1 Ce, 1 Bi and 6 Fe (Fe–O–Fe 150 to 154°).", "The formation energy is relative to Ce's fitted energy, rhombohedral Bi, Fe's fitted energy and O₂'s fitted energy.", "Occupations of the f and d shells' natural orbitals, out of 1 for each spin, with U = 1 eV on Ce and 2.5 eV on Fe: Ce, majority 0.99, 0.03 × 2, 0.02, 0.01 × 3 and minority 0.03, 0.02 × 2, 0.01 × 4; Fe1, majority 1.00 × 3, 0.99 × 2 and minority 0.28, 0.27, 0.10 × 2, 0.09; Fe2, majority 1.00 × 3, 0.99 × 2 and minority 0.28, 0.27, 0.10 × 2, 0.09.", "The band gap runs from the top of the valence bands at the zone-boundary point k = (0.5, 0.5, 0) in the majority spin to the bottom of the conduction bands at the zone-boundary point k = (0.5, 0, 0) in the other. The least direct gap within one spin lies at Γ. Here k is in the reciprocal axes of the conventional cell.", "Spin–orbit coupling changes the gap by at most a third, and on average narrows the direct gaps by under a third of the least one, so the bands are taken not to be inverted by it."]}, "run_times": {"relaxation_and_ground_state": ["The learned potential PET-OMat, first guess at the structure, which DFT may not use (20 atoms): 9 s on 4 vCPUs (AMD EPYC).", "r²SCAN+U single point, 10 runs (20 atoms): from 84 s (24 k-points, spin-polarised, light settings) to 20 min (40 k-points, spin-polarised) on 4 vCPUs (Intel Xeon), summing to 74 min.", "r²SCAN+U single point, 38 runs (spin-polarised): from 56 s (20 atoms, 96 k-points, light settings) to 18 min (20 atoms, 160 k-points) on 16 vCPUs (Intel Xeon), summing to 3.6 h.", "r²SCAN+U search for the lowest filling of the orbitals, 4 runs (20 atoms, spin-polarised, light settings): from 4.4 min to 13 min (both of those: 12 k-points) on 4 vCPUs (Intel Xeon), summing to 33 min.", "r²SCAN+U relaxation, 8 runs (20 atoms, spin-polarised): from 2.4 min (72 k-points, 2 steps) to 32 min (150 k-points, 12 steps) on 16 vCPUs, summing to 2.6 h.", "r²SCAN+U relaxation, 2 runs (20 atoms, spin-polarised): 31 min (160 k-points, 8 steps) and 45 min (378 k-points, 7 steps) on 32 vCPUs (Intel Xeon).", "r²SCAN+U relaxation, with its SCF unconverged, 2 runs (20 atoms, spin-polarised): 9.8 min (160 k-points) and 17 min (378 k-points) on 16 vCPUs (Intel Xeon).", "r²SCAN+U single point with band energies, 4 runs (20 atoms, spin-polarised): from 56 s (60 k-points, bands at 18 k-points) to 3.4 min (160 k-points, bands at 35 k-points) on 16 vCPUs (Intel Xeon), summing to 9.4 min.", "r²SCAN+U+SOC single point with band energies, 2 runs (20 atoms, 60 k-points): 5.3 min (bands at 18 k-points) and 23 min (with a search for the band edges over many further k-points) on 16 vCPUs (Intel Xeon).", "Together these used 163 vCPU-hours."]}}